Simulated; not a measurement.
{"formula": "EuPO4", "space_group": "P2_1/c", "property": "relaxed structure and ground state", "method": {"name": "revPBE+D3", "program": "dft", "in_general": "The crystal is relaxed with density functional theory in a plane-wave PAW code, using revPBE+D3, with spin. That is revPBE, a GGA functional, with the D3(BJ) correction for dispersion forces. DFT starts from a learned potential's guess (PET-MAD or PET-OMat) where that lies near the starting structure, and from the starting structure too where the guess goes far. A few collinear magnetic orders are tried wherever a moment survives, and the relaxation keeps the starting symmetry unless such an order lowers it. All this is at 0 K, for perfectly ordered crystals, without zero-point energy, spin–orbit coupling or a Hubbard U.", "caveats": ["The ground state's runs didn't search the filling of the open d or f shell, so a state of lower energy, perhaps with a gap, may have been missed."]}, "notes": ["Eu's 4f electrons are in the valence. Functionals often place such levels poorly, and we haven't tested revPBE+D3 on them."], "caution": "Some of these results are doubtful; see the notes after them.", "values": {"volume_Å3_per_atom": 12.11, "density_g_per_cm3": 5.64, "formation_energy_eV_per_atom": -2.685, "band_gap_eV": 0.0, "magnetic_order": "ferromagnetic", "net_spin_moment_μB_per_formula_unit": 6.0, "largest_atomic_spin_moment_μB": 6.07}, "structure": {"cell": {"a": 6.409, "b": 6.947, "c": 8.106, "beta": 126.37}, "sites": [["Eu", "4e", 0.1814, 0.1589, 0.2812], ["P", "4e", 0.3105, 0.6633, 0.1964], ["O", "4e", 0.1197, 0.6631, 0.6164], ["O", "4e", 0.1903, 0.5056, 0.2518], ["O", "4e", 0.3377, 0.6038, 0.0255], ["O", "4e", 0.4074, 0.2121, 0.1224]], "relaxed_in": "revPBE+D3", "starting_structure": "a measured one from the Crystallography Open Database", "before_relaxation": {"space_group": "P2_1/c", "cell": {"a": 6.349, "b": 6.862, "c": 8.017, "beta": 126.26}, "sites": [["Eu", "4e", 0.1839, 0.156, 0.2815], ["P", "4e", 0.3101, 0.6615, 0.1971], ["O", "4e", 0.1184, 0.665, 0.6167], ["O", "4e", 0.1896, 0.5012, 0.2487], ["O", "4e", 0.3373, 0.6022, 0.0257], ["O", "4e", 0.4085, 0.2135, 0.1204]]}}, "measured": ["Measured at an unlisted temperature: a = 6.349 Å, b = 6.862 Å, c = 8.017 Å and β = 126.26° (Ni et al., American Mineralogist 80, 21, 1995; COD 9001652). The relaxed volume is 3.2% larger. In the measured cell, the relaxed fractional coordinates put every atom within 0.04 Å of its measured place."], "notes_on_the_results": {"notes": ["Relaxed EuPO₄: space group P2_1/c, 24 atoms in the primitive cell, 12.11 Å³ per atom, 5.64 g/cm³", "Neighbours: Eu has 9 O at 2.41 to 2.80 Å [1 more O at 3.19 Å]. P has 4 O (3 at 1.55 and 1 at 1.56 Å). O1 has 1 P at 1.56 Å and 3 Eu (1 at 2.51, 1 at 2.60 and 1 at 2.80 Å). O2 has 1 P at 1.55 Å and 2 Eu at 2.42 and 2.47 Å. O3 has 1 P at 1.55 Å and 2 Eu at 2.43 and 2.52 Å. O4 has 1 P at 1.55 Å and 2 Eu at 2.41 and 2.47 Å.", "Formation energy: −2.685 eV per atom, from bcc Eu (space group Im-3m, antiferromagnetic in revPBE+D3), black P (space group Cmce; measured enthalpies start from red P or else from white P, which lies higher) and O₂ molecules.", "A moment of about 6 μB marks Eu as trivalent, or nearly so. The real trivalent ion has no moment in its ground state, since its orbital moment, which is left out here, cancels its spin. Functionals also tend to put its one empty majority-spin 4f level too low, which can make a gap far too narrow.", "Magnetism: ferromagnetic, with a net moment of 6.00 μB per formula unit (μ₀M = 0.962 T). The moments within atomic spheres, whose radii are about 0.4 of each atom's shortest bond and so grow with it, are Eu 6.07, O1 −0.04, O2 −0.04, O3 −0.05, O4 −0.06 μB.", "This is the lowest state found from 13 collinear starts. On the structure relaxed from parallel spins, rougher runs with fewer k-points give the states these energies in meV per Eu, by the share of Eu–Eu pairs that are opposed: parallel, 0; none at 4.04 Å, half at 4.12 Å, half at 4.30 Å and half at 5.32 Å, +22; all at 4.04 Å, none at 4.12 Å, all at 4.30 Å and all at 5.32 Å, +22; half at 4.04 Å, none at 4.12 Å, all at 4.30 Å and half at 5.32 Å, +24. With each relaxed and with the full k-points, the best other state lies 21 meV per Eu higher. The list leaves out further states, from +27 up.", "Band gap (revPBE+D3): none, so it is a metal. The density of states at the Fermi level, averaged over about 0.1 eV, is 1.25 per eV per atom. Its spin polarisation is 100%, in favour of the majority spin. It is a half-metal: the minority spin has a gap of 4.41 eV, with the Fermi level 0.46 eV above the gap's lower edge."], "on_the_method": {"caveats": ["A moment of about 6 μB marks Eu as trivalent, or nearly so. The real trivalent ion has no moment in its ground state, since its orbital moment, which is left out here, cancels its spin. Functionals also tend to put its one empty majority-spin 4f level too low, which can make a gap far too narrow."]}}, "run_times": {"this_calculation": ["The learned potential PET-OMat, first guess at the structure, which DFT may not use (24 atoms): 8 s on 4 vCPUs (AMD EPYC).", "revPBE+D3 single point (24 atoms, 36 k-points, spin-polarised): 17 s on 4 vCPUs (AMD EPYC).", "revPBE+D3 single point, 20 runs (spin-polarised): from 10 s (24 atoms, 72 k-points, light settings) to 80 s (48 atoms, 160 k-points) on 16 vCPUs, summing to 8.4 min.", "revPBE+D3 relaxation, 3 runs (spin-polarised): from 38 s (24 atoms, 150 k-points, 6 steps) to 60 s (48 atoms, 72 k-points, 5 steps) on 16 vCPUs, summing to 2.5 min.", "revPBE+D3 single point with band energies, 2 runs (24 atoms, 320 k-points, spin-polarised): 24 s (bands at 32 k-points) and 89 s (bands at 240 k-points) on 16 vCPUs.", "s-dftd3, D3 dispersion energies at several volumes (24 atoms): 1 s on 4 vCPUs (AMD EPYC).", "Together these used 3.4 vCPU-hours."]}}